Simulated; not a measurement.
{"formula": "LuNiSi3", "space_group": "Cmmm", "property": "sound speeds, the Debye temperature, and rough estimates of the thermal conductivity", "method": {"name": "Christoffel's equation for sound, starting from the crystal as relaxed in revPBE", "program": "dft", "run_in": "revPBE", "by_quantity": ["Debye temperature, longitudinal speed of sound, transverse speed of sound: revPBE, from the elastic constants"], "in_general": "The elastic constants, from strained cells in the ground state's own method, give the speeds and the Debye temperature. Cahill's model gives the conductivity of a glass, and Slack's formula a rough one for the crystal, with no scattering calculated and the anharmonicity guessed from Poisson's ratio. In our test on 51 measured crystals, with r²SCAN's elastic constants, Slack's was typically off by a factor of 2.6, either way. The ground state's own program gives the stresses. Our own scripts fit the elastic constants to them, and apply the published formulas."}, "caution": "Some of these results are doubtful; see the notes after them.", "values": {"longitudinal_sound_speed_of_a_polycrystal_in_km/s": 5.88, "shear_sound_speed_of_a_polycrystal_in_km/s": 3.5, "Debye_mean_of_the_sound_speeds_in_km/s": 3.86, "highest_sound_speed_in_any_direction_in_km/s": 6.63, "lowest_sound_speed_in_any_direction_in_km/s": 3.27, "acoustic_impedance_of_a_polycrystal_in_MRayl": 38.5, "Debye_temperature_from_the_elastic_constants_in_K": 455, "least_lattice_thermal_conductivity_at_300_K_by_Cahill's_model_in_W/(m_K)": 0.98, "lattice_thermal_conductivity_at_300_K_by_Slack's_formula_in_W/(m_K)": null}, "structure": {"cell": {"a": 3.919, "b": 20.994, "c": 3.923}, "sites": [["Lu", "4i", 0, 0.1694, 0], ["Ni", "4j", 0, 0.3888, 0.5], ["Si", "4i", 0, 0.4437, 0], ["Si", "4j", 0, 0.0564, 0.5], ["Si", "4j", 0, 0.2819, 0.5]], "relaxed_in": "revPBE", "starting_structure": "a calculated one, made by putting other elements into a structure from the Materials Project or the Crystallography Open Database and relaxing it with the learned potential PET-OMat"}, "notes_on_the_results": {"notes": ["Sound, from the elastic constants by the DFT code's revPBE: in a polycrystal 5.88 km/s lengthwise and 3.50 in shear, from a bulk modulus of 119 GPa, a shear modulus of 80.1 GPa and a density of 6.54 g/cm³. Its acoustic impedance is 38.5 MRayl.", "The three waves' speeds in km/s are 5.83, 3.65 and 3.27 along a; 6.63, 3.65 and 3.34 along b; 5.55, 3.34 and 3.27 along c. Over all directions they range from 3.27 to 6.63.", "Debye temperature: 455 K, from a mean speed of 3.86 km/s, which is over the single crystal's directions and weights the slowest waves most.", "Cahill's model gives 0.98 W/(m K) at 300 K for the conductivity that its lattice would have as a glass, which is roughly the least that it could have.", "In revPBE it is a metal, whose electrons carry and scatter heat, so Slack's estimate is left out.", "A strain moves atoms by up to 0.08 Å, so a constant may depend on the strain's size."]}, "run_times": {"this_calculation": ["revPBE relaxation in a fixed cell for the elastic constants, 7 runs (10 atoms, 17×17×17 k-mesh): from 70 s (3 steps) to 8.0 min (8 steps) on 16 vCPUs (AMD EPYC), summing to 33 min.", "revPBE single point for the elastic constants (10 atoms, 17×17×17 k-mesh): 19 s on 16 vCPUs (AMD EPYC).", "Together these used 8.9 vCPU-hours."]}}